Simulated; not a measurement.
{"formula": "La2CoAg", "space_group": "Amm2", "property": "magnetic ordering temperature, exchange couplings and magnons", "method": {"name": "r²SCAN linear response, with a classical Monte Carlo", "program": "The DFT code and UppASD 6.0.2"}, "notes": ["These values belong to the calculated collinear order, which may well not be the real one, and another order would have others.", "The spins are turned slightly, with all the electrons free to relax, and the energy is mapped on E = −Σ J e·e over pairs of unit vectors, so a positive J favours parallel spins.", "The Curie–Weiss temperature is much rougher than an ordering temperature, and can have the wrong sign where couplings compete.", "A coupling's neighbours are the number of such pairs that an atom of its first site has, on average.", "An element's sites are numbered as they come in the structure.", "The remaining notes are on the crystal's structure and ground state.", "r²SCAN puts the magnetic metals Cr, Fe and Co too low in energy beside many of their compounds, so one that has been made can seem unstable, most of all where that element is among its competing phases.", "r²SCAN can give a metal moments that are too large, or that the real one lacks, and can choose the wrong order."], "caution": "Some of these results are doubtful; see the notes after them.", "structure": {"cell": {"a": 4.819, "b": 3.919, "c": 11.079}, "sites": [["La", "2a", 0, 0, 0], ["La", "2b", 0.5, 0, 0.2817], ["Co", "2a", 0, 0, 0.7243], ["Ag", "2b", 0.5, 0, 0.5689]], "relaxed_in": "r²SCAN", "starting_structure": "a guess, made by putting other elements into a known structure and scaling its cell"}, "values": {"neel_temperature_K": 424, "mean_field_temperature_K": 513, "curie_weiss_temperature_K": 35, "model_keeps_the_order": true, "magnon_bandwidth_meV": 257, "fastest_magnon_speed_km_per_s": 97, "slowest_magnon_speed_km_per_s": 62, "mean_spins_by_hirshfeld_partitioning_μB": {"Co": 1.43}, "chief_couplings": [{"pair": "Co–Co", "distance_Å": 3.92, "neighbours": 2, "spins": "parallel", "J_meV": 25.6}, {"pair": "Co–Co", "distance_Å": 4.82, "neighbours": 2, "spins": "opposed", "J_meV": 5.8}, {"pair": "Co–Co", "distance_Å": 5.88, "neighbours": 4, "spins": "opposed", "J_meV": -6.3}, {"pair": "Co–Co", "distance_Å": 6.21, "neighbours": 4, "spins": "opposed", "J_meV": -8.0}, {"pair": "Co–Co", "distance_Å": 7.84, "neighbours": 2, "spins": "parallel", "J_meV": 3.9}, {"pair": "Co–Co", "distance_Å": 8.08, "neighbours": 4, "spins": "opposed", "J_meV": -1.7}, {"pair": "Co–Co", "distance_Å": 9.64, "neighbours": 2, "spins": "parallel", "J_meV": 1.7}]}, "ground_state": {"method": "r²SCAN", "program": "dft", "energy_above_hull_meV_per_atom": 126, "magnetic_order": "antiferromagnetic"}, "notes_on_the_results": {"notes": ["In this calculation it is a metal. The moment on La1 (0.21 μB) counts as induced, and not as a spin. Induced moments are by Hirshfeld's partitioning. The spins of Co are given the atoms' own moments, by Hirshfeld's partitioning, since the DFT code's figure for the moment that turns with each is much smaller, or of the other sign. The magnons depend on that choice, and are rough.", "All of one atom's couplings add up to: Co +133 meV. In such a sum each counts as positive where it favours this order. The model fades them out between 12 and 24 Å, and each sum is of the faded ones, though the chief couplings are given whole. In the model, parallel spins lie 62 meV per spin above this order, with the structure held.", "In the model this order is stable against every small turn, so no spiral, canting or other order lies lower.", "The magnons are from linear spin-wave theory without anisotropy. The higher magnons would be broadened by the electrons' spin flips.", "The response is on a k-mesh of 540 points, with a smearing of 0.1 eV.", "A metal's distant couplings converge slowly. In our test on 142 metals of up to 16 atoms, by the force theorem, a k-mesh 1.5 times as fine, with the couplings faded out by 36 Å, changed the mean-field temperature by a median 1%. It changed those stiffnesses and magnon speeds that we would give as values by a median 3%, and one in ten by over 14%, and it reversed the order's stability against small turns in 9 of the metals.", "The remaining notes are on the crystal's structure and ground state.", "Another structure of this formula, one from Alexandria in space group P2_1/m, lies 58 meV per atom below the crystal."]}, "run_times": {"this_property": ["r²SCAN single point (8 atoms, 81 k-points, spin-polarised, light settings): 30 s on 4 vCPUs (Intel Xeon).", "r²SCAN single point with exchange couplings (8 atoms, 540 k-points, spin-polarised): 11 min on 16 vCPUs (Intel Xeon).", "UppASD, classical Heisenberg Monte Carlo temperature scan with the model's ground state and spin waves (2 spins and 540 couplings per cell, supercells of some thousands of spins): 5.3 min on 2 vCPUs (AMD EPYC).", "Together these used 3.2 vCPU-hours."]}}